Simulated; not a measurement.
{"formula": "C17H19N", "space_group": "P-1", "property": "band gap", "method": {"name": "HSE06, without phonons or spin–orbit coupling, but for the values that name the coupling", "program": "dft", "known_error": "In our tests on crystals of molecules or rare-gas atoms, HSE06's gap was 2 to 4.6 eV narrower than our G₀W₀'s and 3.8 narrower than one measured band gap, though 0.3 above one edge of absorption."}, "notes": ["Coordinates of k are in the reciprocal axes of the conventional cell."], "structure": {"cell": {"a": 5.414, "b": 11.168, "c": 11.042, "alpha": 74.21, "beta": 88.77, "gamma": 81.12}, "sites": [["C", "2i", 0.0082, 0.0163, 0.3096], ["C", "2i", 0.0539, 0.9151, 0.2576], ["C", "2i", 0.1231, 0.7897, 0.0315], ["C", "2i", 0.1698, 0.1053, 0.2871], ["C", "2i", 0.1797, 0.6713, -0.0138], ["C", "2i", 0.1932, 0.4306, 0.3911], ["C", "2i", 0.1972, 0.5531, 0.0964], ["C", "2i", 0.202, 0.327, 0.4956], ["C", "2i", 0.2623, 0.9002, 0.1834], ["C", "2i", 0.3144, 0.7869, 0.1325], ["C", "2i", 0.3759, 0.0923, 0.2118], ["C", "2i", 0.3836, 0.5568, 0.1972], ["C", "2i", 0.3956, 0.4443, 0.3106], ["C", "2i", 0.3823, 0.7509, 0.5577], ["C", "2i", 0.3921, 0.6473, 0.6624], ["C", "2i", 0.4144, 0.2354, 0.5212], ["C", "2i", 0.422, 0.9902, 0.1607], ["H", "2i", 0.0633, 0.2046, 0.9276], ["H", "2i", 0.0704, 0.1548, 0.7245], ["H", "2i", 0.0138, 0.5458, 0.1396], ["H", "2i", 0.0375, 0.6715, 0.9174], ["H", "2i", 0.0282, 0.502, 0.3716], ["H", "2i", 0.0421, 0.3179, 0.5565], ["H", "2i", 0.1539, 0.9747, 0.6322], ["H", "2i", 0.1221, 0.8743, 0.9531], ["H", "2i", 0.1377, 0.1838, 0.3285], ["H", "2i", 0.2542, 0.4684, 0.0648], ["H", "2i", 0.2149, 0.8205, 0.536], ["H", "2i", 0.2321, 0.6367, 0.7231], ["H", "2i", 0.3584, 0.6711, 0.9373], ["H", "2i", 0.4234, 0.6728, 0.3078], ["H", "2i", 0.4236, 0.1538, 0.6021], ["H", "2i", 0.4135, 0.0212, 0.8954], ["H", "2i", 0.4292, 0.445, 0.8456], ["H", "2i", 0.5039, 0.1605, 0.1951], ["H", "2i", 0.4999, 0.7868, 0.0882], ["N", "2i", 0.3098, 0.6724, 0.2358]], "relaxed_in": "r²SCAN+rVV10", "starting_structure": "a measured one from the Crystallography Open Database"}, "values": {"band_gap_eV": 4.73, "gap_type": "indirect", "valence_top_at": "zone-boundary point k = (0.5, 0, 0)", "conduction_bottom_at": "zone-boundary point k = (0, 0.5, 0)", "least_direct_gap_eV": 4.92, "least_direct_gap_at": "zone-boundary point k = (0, 0.5, 0)", "band_gap_with_spin_orbit_eV": 4.73}, "ground_state": {"method": "r²SCAN+rVV10", "program": "dft", "energy_above_hull_meV_per_atom": 125, "band_gap_eV": 3.74, "magnetic_order": "none"}, "notes_on_the_results": {"notes": ["Spin–orbit coupling doesn't change the gap in r²SCAN on this structure, and so is taken not to change HSE06's.", "The remaining notes are on the crystal's structure and ground state.", "Its volume ends 9% smaller than in the measured structure from which it began. The calculation leaves out thermal and zero-point expansion."]}, "run_times": {"this_property": ["HSE06 single point with band energies (74 atoms, 12 k-points, bands at 5 k-points): 51 s on 32 vCPUs (Intel Xeon).", "r²SCAN single point, 2 runs (74 atoms): 12 s (16 k-points) and 21 s (72 k-points) on 16 vCPUs.", "r²SCAN single point with band energies, 3 runs (74 atoms, 16 k-points): from 12 s (bands at 15 k-points) to 34 s (bands at 76 k-points) on 16 vCPUs, summing to 67 s.", "r²SCAN+SOC single point with band energies (74 atoms, 16 k-points, with a search for the band edges over many further k-points): 32 s on 16 vCPUs (Intel Xeon).", "Together these used 62 vCPU-minutes.", "Of these, the runs added for a study of the band edges with spin–orbit coupling (methods run: r²SCAN, r²SCAN+SOC) used 35 vCPU-minutes.", "A calculation may also rest on runs that weren't added for it."]}}